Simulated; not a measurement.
{"formula": "CaCoGe2", "space_group": "Cmcm", "property": "electric field gradients and quadrupole couplings", "method": {"name": "r²SCAN", "program": "dft", "known_error": "In our tests on 74 crystals, 83 quadrupole couplings of various elements lay typically 10% from the measured ones, and within 25% four times in five, though small ones can be far off."}, "notes": ["The gradients are for atoms at rest. Vzz is the tensor's principal value of largest size. A coupling is the size of eQVzz/h, for the isotope's tabulated quadrupole moment Q (Stone, IAEA, INDC(NDS)-0833, 2021). A site's number counts its element's sites in the structure's order.", "The remaining notes are on the crystal's structure and ground state.", "r²SCAN puts the magnetic metals Cr, Fe and Co too low in energy beside many of their compounds, so one that has been made can seem unstable, most of all where that element is among its competing phases."], "caution": "Some of these results are doubtful; see the notes after them.", "structure": {"cell": {"a": 4.274, "b": 16.619, "c": 4.084}, "sites": [["Ca", "4c", 0, 0.1077, 0.25], ["Co", "4c", 0, 0.3178, 0.25], ["Ge", "4c", 0, 0.4544, 0.25], ["Ge", "4c", 0, 0.7508, 0.25]], "relaxed_in": "r²SCAN", "starting_structure": "a calculated one from the Alexandria database"}, "values": {"sites": {"Ca": {"Vzz_1e21_V_per_m2": 1.03, "asymmetry": 0.38, "isotope": "43Ca", "quadrupole_coupling_size_MHz": 1.02, "highest_NQR_line_MHz": 0.215}, "Co": {"Vzz_1e21_V_per_m2": -0.4, "asymmetry": 0.79, "Vzz_axis": "along b (towards a neighbouring Ge)", "isotope": "59Co", "quadrupole_coupling_size_MHz": 4.03, "highest_NQR_line_MHz": 0.805}, "Ge1": {"Vzz_1e21_V_per_m2": 7.61, "asymmetry": 0.49, "isotope": "73Ge", "quadrupole_coupling_size_MHz": 36.1, "highest_NQR_line_MHz": 5.89}, "Ge2": {"Vzz_1e21_V_per_m2": -4.33, "asymmetry": 0.95, "isotope": "73Ge", "quadrupole_coupling_size_MHz": 20.5, "highest_NQR_line_MHz": 3.16}}}, "ground_state": {"method": "r²SCAN", "program": "dft", "energy_above_hull_meV_per_atom": 44, "magnetic_order": "none"}, "notes_on_the_results": {"notes": ["By Löwdin's projections, Co's d orbitals hold 8.04 electrons, and dxy + dx²−y² − (dxz + dyz)/2 − dz² is +0.02, with z along the axis of Vzz. These counts move charge from anions to cations, so they compare only between sites with like neighbours, and to about 0.03 electron. A positive imbalance makes Vzz more positive, but uneven p orbitals, which aren't counted, often outweigh it.", "At Ca, Ge1 and Ge2, a coarser mesh of k-points may change the gradient by up to a quarter, or by 0.04 × 10²¹ V/m² where it is small.", "Where the asymmetry is near 1, Vzz's sign and axis say little."]}, "run_times": {"this_property": ["r²SCAN single point with electric field gradients, 2 runs (8 atoms): 8 s (1,296 k-points) and 19 s (2,816 k-points) on 16 vCPUs (AMD EPYC).", "r²SCAN single point (8 atoms, 576 k-points): 52 s on 4 vCPUs (Intel Xeon).", "Together these used 11 vCPU-minutes."]}}